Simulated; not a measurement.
{"formula": "Cs3As2Br9", "space_group": "P-3m1", "property": "Bader charges", "method": {"name": "r²SCAN+rVV10, with Bader's analysis of the density", "program": "our DFT code", "known_error": "In our tests on over 100 crystals, our DFT code's and VASP's mean charges of an element differed by 0.01 e in the median, and by about 0.3 e at most, in perchlorates, where our DFT code's match a calculation with all the electrons."}, "notes": ["Sites are numbered by element in the order of the structure's list, and are given only where an element's atoms differ by 0.05 e or more.", "A Bader charge is not an oxidation state: in a salt it's usually smaller, and in an alloy it also counts how the atoms share the space.", "Our own script averages the atoms' charges, and gives any maximum of the density on a bond between two like atoms of a non-metal or metalloid to those atoms.", "The remaining notes are on the crystal's structure and ground state.", "The gap of a halide in r²SCAN+rVV10 is typically 25 to 35% too narrow, by our tests."], "values": {"mean_charges_e": {"Cs": 0.86, "As": 1.04, "Br": -0.52}, "charges_of_unlike_sites_e": {"Br1": -0.58, "Br2": -0.49}, "mean_basin_volumes_Å3": {"Cs": 37.4, "As": 15.9, "Br": 36.4}}, "structure": {"cell": {"a": 7.634, "c": 9.359}, "sites": [["Cs", "1a", 0, 0, 0], ["Cs", "2d", "1/3", "2/3", 0.3245], ["As", "2d", "1/3", "2/3", 0.8114], ["Br", "3e", 0.5, 0, 0], ["Br", "6i", 0.1735, 0.8265, 0.6674]], "relaxed_in": "r²SCAN+rVV10", "starting_structure": "a calculated one, made by putting other elements into a structure from the Materials Project or the Crystallography Open Database and relaxing it with the learned potential PET-OMat"}, "ground_state": {"method": "r²SCAN+rVV10", "program": "our DFT code", "energy_above_hull_meV_per_atom": 0, "magnetic_order": "none"}, "run_times": {"this_property": ["Our DFT code, r²SCAN+rVV10 single point with Bader charges (14 atoms, 100 k-points): 57 s on 4 vCPUs (Intel Xeon)."]}}